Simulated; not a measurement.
{"series": "Responses to fields and strains: AlN with n Zn on cation sites and n Si on cation sites, in a cell of 48 formula units, as a film at -1% strain", "what_changes": "the number n", "about": "These values are gathered from the members' own records, and the series may have further members that aren't given here. A pair of members is compared in the methods that have both. The methods disagree on it if two put it in opposite orders, each by more than any stated margin, and it's otherwise too close to tell if one is within that margin. Signs are counted likewise. A percentage is null where the mean size is within the margin. Agreement between methods doesn't show that they're right.", "quantities": [{"quantity": "the wurtzite phase's static permittivity along c", "methods_and_checks": ["DFT, for one domain at 0 K, from structures that the learned potential PET-MAD proposed. Each functional has its own relaxations. Against measurements, the static permittivity of stress-free cells in r²SCAN+rVV10 had errors of −35 to +15% (9 values) in AlN and its alloys."], "members": [{"member": "n = 0 (Al48N48)", "r²SCAN+rVV10": 8.97, "r²SCAN": 9.0, "PBEsol": 9.59, "LDA": 9.34}, {"member": "n = 4 (Al40Zn4Si4N48)", "r²SCAN+rVV10": 9.36, "r²SCAN": 9.4, "PBEsol": 10.02, "LDA": 9.74}, {"member": "n = 8 (Al32Zn8Si8N48)", "r²SCAN+rVV10": 9.53, "r²SCAN": 9.58, "PBEsol": 10.18, "LDA": 9.88}], "agreement": {"margin": 0.05, "all methods": {"on_each_member's_sign": {"agree": 3, "disagree": 0}, "on_each_pair's_order": {"agree": 3, "disagree": 0}}, "r²SCAN against r²SCAN+rVV10": {"on_each_member's_sign": {"agree": 3, "disagree": 0}, "on_each_pair's_order": {"agree": 3, "disagree": 0}, "mean_difference": 0.04, "mean_absolute_difference_as_percent_of_the_mean_size": 0.4, "mean_absolute_difference_in_changes_between_members_as_percent_of_their_mean_size": 3.6}, "PBEsol against r²SCAN+rVV10": {"on_each_member's_sign": {"agree": 3, "disagree": 0}, "on_each_pair's_order": {"agree": 3, "disagree": 0}, "mean_difference": 0.643, "mean_absolute_difference_as_percent_of_the_mean_size": 6.9, "mean_absolute_difference_in_changes_between_members_as_percent_of_their_mean_size": 7.1}, "LDA against r²SCAN+rVV10": {"on_each_member's_sign": {"agree": 3, "disagree": 0}, "on_each_pair's_order": {"agree": 3, "disagree": 0}, "mean_difference": 0.367, "mean_absolute_difference_as_percent_of_the_mean_size": 3.9, "mean_absolute_difference_in_changes_between_members_as_percent_of_their_mean_size": 5.4}}}, {"quantity": "the wurtzite phase's e33, in C/m²", "methods_and_checks": ["DFT, for one domain at 0 K, from structures that the learned potential PET-MAD proposed. Each functional has its own relaxations. Against measurements, the constants e of stress-free cells in r²SCAN+rVV10 had errors of −13 to +24% (14 values) in AlN and its alloys."], "members": [{"member": "n = 0 (Al48N48)", "r²SCAN+rVV10": 1.34, "r²SCAN": 1.29, "PBEsol": 1.4, "LDA": 1.46}, {"member": "n = 4 (Al40Zn4Si4N48)", "r²SCAN+rVV10": 1.22, "r²SCAN": 1.17, "PBEsol": 1.29, "LDA": 1.36}, {"member": "n = 8 (Al32Zn8Si8N48)", "r²SCAN+rVV10": 1.03, "r²SCAN": 0.98, "PBEsol": 1.1, "LDA": 1.16}], "agreement": {"margin": 0.015, "all methods": {"on_each_member's_sign": {"agree": 3, "disagree": 0}, "on_each_pair's_order": {"agree": 3, "disagree": 0}}, "r²SCAN against r²SCAN+rVV10": {"on_each_member's_sign": {"agree": 3, "disagree": 0}, "on_each_pair's_order": {"agree": 3, "disagree": 0}, "mean_difference": -0.05, "mean_absolute_difference_as_percent_of_the_mean_size": 4.2, "mean_absolute_difference_in_changes_between_members_as_percent_of_their_mean_size": 0.0}, "PBEsol against r²SCAN+rVV10": {"on_each_member's_sign": {"agree": 3, "disagree": 0}, "on_each_pair's_order": {"agree": 3, "disagree": 0}, "mean_difference": 0.0667, "mean_absolute_difference_as_percent_of_the_mean_size": 5.6, "mean_absolute_difference_in_changes_between_members_as_percent_of_their_mean_size": 3.2}, "LDA against r²SCAN+rVV10": {"on_each_member's_sign": {"agree": 3, "disagree": 0}, "on_each_pair's_order": {"agree": 3, "disagree": 0}, "mean_difference": 0.13, "mean_absolute_difference_as_percent_of_the_mean_size": 10.9, "mean_absolute_difference_in_changes_between_members_as_percent_of_their_mean_size": 6.5}}}, {"quantity": "the wurtzite phase's d33 with its plane clamped, in pm/V", "methods_and_checks": ["DFT, for one domain at 0 K, from structures that the learned potential PET-MAD proposed. Each functional has its own relaxations. Against measurements, the constants d of stress-free cells in r²SCAN+rVV10 had errors of −22 to +28% (9 values) in AlN and its alloys."], "members": [{"member": "n = 0 (Al48N48)", "r²SCAN+rVV10": 3.23, "r²SCAN": 3.13, "PBEsol": 3.67, "LDA": 3.65}, {"member": "n = 4 (Al40Zn4Si4N48)", "r²SCAN+rVV10": 2.99, "r²SCAN": 2.89, "PBEsol": 3.41, "LDA": 3.41}, {"member": "n = 8 (Al32Zn8Si8N48)", "r²SCAN+rVV10": 2.49, "r²SCAN": 2.38, "PBEsol": 2.83, "LDA": 2.83}], "agreement": {"margin": 0.05, "all methods": {"on_each_member's_sign": {"agree": 3, "disagree": 0}, "on_each_pair's_order": {"agree": 3, "disagree": 0}}, "r²SCAN against r²SCAN+rVV10": {"on_each_member's_sign": {"agree": 3, "disagree": 0}, "on_each_pair's_order": {"agree": 3, "disagree": 0}, "mean_difference": -0.103, "mean_absolute_difference_as_percent_of_the_mean_size": 3.6, "mean_absolute_difference_in_changes_between_members_as_percent_of_their_mean_size": 1.4}, "PBEsol against r²SCAN+rVV10": {"on_each_member's_sign": {"agree": 3, "disagree": 0}, "on_each_pair's_order": {"agree": 3, "disagree": 0}, "mean_difference": 0.4, "mean_absolute_difference_as_percent_of_the_mean_size": 13.8, "mean_absolute_difference_in_changes_between_members_as_percent_of_their_mean_size": 13.5}, "LDA against r²SCAN+rVV10": {"on_each_member's_sign": {"agree": 3, "disagree": 0}, "on_each_pair's_order": {"agree": 3, "disagree": 0}, "mean_difference": 0.393, "mean_absolute_difference_as_percent_of_the_mean_size": 13.5, "mean_absolute_difference_in_changes_between_members_as_percent_of_their_mean_size": 10.8}}}, {"quantity": "the wurtzite phase's thickness coupling kt², in %", "methods_and_checks": ["DFT, for one domain at 0 K, from structures that the learned potential PET-MAD proposed. Each functional has its own relaxations. Against measurements, the coupling of stress-free cells in r²SCAN+rVV10 had errors of −4 to +94% (7 values) in AlN and its alloys."], "members": [{"member": "n = 0 (Al48N48)", "r²SCAN+rVV10": 5.2, "r²SCAN": 4.8, "PBEsol": 5.7, "LDA": 6.1}, {"member": "n = 4 (Al40Zn4Si4N48)", "r²SCAN+rVV10": 4.2, "r²SCAN": 3.9, "PBEsol": 4.7, "LDA": 5.1}, {"member": "n = 8 (Al32Zn8Si8N48)", "r²SCAN+rVV10": 3.0, "r²SCAN": 2.7, "PBEsol": 3.3, "LDA": 3.6}], "agreement": {"margin": 0.15, "all methods": {"on_each_member's_sign": {"agree": 3, "disagree": 0}, "on_each_pair's_order": {"agree": 3, "disagree": 0}}, "r²SCAN against r²SCAN+rVV10": {"on_each_member's_sign": {"agree": 3, "disagree": 0}, "on_each_pair's_order": {"agree": 3, "disagree": 0}, "mean_difference": -0.333, "mean_absolute_difference_as_percent_of_the_mean_size": 8.1, "mean_absolute_difference_in_changes_between_members_as_percent_of_their_mean_size": 4.5}, "PBEsol against r²SCAN+rVV10": {"on_each_member's_sign": {"agree": 3, "disagree": 0}, "on_each_pair's_order": {"agree": 3, "disagree": 0}, "mean_difference": 0.433, "mean_absolute_difference_as_percent_of_the_mean_size": 10.5, "mean_absolute_difference_in_changes_between_members_as_percent_of_their_mean_size": 9.1}, "LDA against r²SCAN+rVV10": {"on_each_member's_sign": {"agree": 3, "disagree": 0}, "on_each_pair's_order": {"agree": 3, "disagree": 0}, "mean_difference": 0.8, "mean_absolute_difference_as_percent_of_the_mean_size": 19.4, "mean_absolute_difference_in_changes_between_members_as_percent_of_their_mean_size": 13.6}}}, {"quantity": "the wurtzite phase's C33, in GPa", "methods_and_checks": ["DFT, for one domain at 0 K, from structures that the learned potential PET-MAD proposed. Each functional has its own relaxations. Against measurements, the stiffness of stress-free cells in r²SCAN+rVV10 had errors of −16 to +14% (19 values) in AlN and its alloys."], "members": [{"member": "n = 0 (Al48N48)", "r²SCAN+rVV10": 414.0, "r²SCAN": 413.0, "PBEsol": 383.0, "LDA": 401.0}, {"member": "n = 4 (Al40Zn4Si4N48)", "r²SCAN+rVV10": 409.0, "r²SCAN": 407.0, "PBEsol": 379.0, "LDA": 399.0}, {"member": "n = 8 (Al32Zn8Si8N48)", "r²SCAN+rVV10": 415.0, "r²SCAN": 412.0, "PBEsol": 388.0, "LDA": 410.0}], "agreement": {"margin": 1.5, "all methods": {"on_each_member's_sign": {"agree": 3, "disagree": 0}, "on_each_pair's_order": {"agree": 2, "disagree": 0, "too_close_to_tell": 1}}, "r²SCAN against r²SCAN+rVV10": {"on_each_member's_sign": {"agree": 3, "disagree": 0}, "on_each_pair's_order": {"agree": 2, "disagree": 0, "too_close_to_tell": 1}, "mean_difference": -2.0, "mean_absolute_difference_as_percent_of_the_mean_size": 0.5, "mean_absolute_difference_in_changes_between_members_as_percent_of_their_mean_size": 33.3}, "PBEsol against r²SCAN+rVV10": {"on_each_member's_sign": {"agree": 3, "disagree": 0}, "on_each_pair's_order": {"agree": 2, "disagree": 0, "too_close_to_tell": 1}, "mean_difference": -29.3, "mean_absolute_difference_as_percent_of_the_mean_size": 7.1, "mean_absolute_difference_in_changes_between_members_as_percent_of_their_mean_size": 66.7}, "LDA against r²SCAN+rVV10": {"on_each_member's_sign": {"agree": 3, "disagree": 0}, "on_each_pair's_order": {"agree": 2, "disagree": 0, "too_close_to_tell": 1}, "mean_difference": -9.33, "mean_absolute_difference_as_percent_of_the_mean_size": 2.3, "mean_absolute_difference_in_changes_between_members_as_percent_of_their_mean_size": 133.3}}}]}